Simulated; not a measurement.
{"formula": "TiSi2", "space_group": "Cmcm", "property": "vacancy", "of": {"defect": "Ti vacancy", "charge": 0}, "method": {"name": "r²SCAN supercell, relaxed in a fixed cell", "program": "dft", "known_error": "In 25 pure metals the vacancy's energy was 0.3 eV from the measured one on average and up to 1.1 eV off; no alloy or metallic compound was checked, and of magnetic compounds only two oxides, whose O vacancies were 0.3 and 0.9 eV too high."}, "notes": ["It is in a supercell of 54 atoms that repeats every 9.3 Å.", "In the compound the chemical potential of Ti is at most its element's, and wherever it is lower, the vacancy costs less by as much."], "structure": {"cell": {"a": 3.526, "b": 13.509, "c": 3.567}, "sites": [["Ti", "4c", 0, 0.1032, 0.25], ["Si", "4c", 0, 0.4417, 0.25], ["Si", "4c", 0, 0.7504, 0.25]], "relaxed_in": "r²SCAN", "starting_structure": "a calculated one from the Materials Project"}, "values": {"formation_energy_with_its_atom_put_in_its_element_eV": 2.95, "the_same_with_no_atom_moved_eV": 3.34, "element_as": "ω-Ti (space group P6/mmm, lower in r²SCAN than its usual form)", "change_of_net_moment_muB": 0.0}, "ground_state": {"method": "r²SCAN", "program": "dft", "energy_above_hull_meV_per_atom": 0, "magnetic_order": "none"}, "notes_on_the_results": {"notes": ["Relaxing moves the nearest atoms: 10 Si by 0.10 Å inwards on average.", "A learned potential (PET-OMat) gave DFT its first guess, and found no other low minimum by pushing the atoms around this vacancy."]}, "run_times": {"this_property": ["The learned potential PET-OMat, relaxations of a supercell with a vacancy (53 atoms, 1 defect position): 21 s on 16 vCPUs (Intel Xeon).", "r²SCAN relaxation in a fixed cell, 2 runs (3×3×3 k-mesh, 4 steps): 92 s (53 atoms) and 3.5 min (54 atoms) on 16 vCPUs (AMD EPYC).", "r²SCAN single point, 5 runs: from 36 s (53 atoms, 3×3×3 k-mesh) to 3.9 min (53 atoms, 200 k-points) on 16 vCPUs, summing to 11 min.", "r²SCAN single point (6 atoms, 243 k-points): 6 s on 4 vCPUs (AMD EPYC).", "Together these used 4.3 vCPU-hours.", "Its runs, timed or not, include those on the perfect crystal, but not any shared ones behind its element's energy."]}}